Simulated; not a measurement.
{"formula": "HfTi5In2", "space_group": "I4/mmm", "property": "orbital make-up of the electronic states", "method": {"name": "r²SCAN, with Löwdin's projections of the states", "program": "our DFT code", "known_error": "In our tests on 61 crystals, our DFT code and VASP agreed within 0.05 eV on a centre and 1 point on a share nine times in ten, but another choice of orbitals often changes a share by 10 to 60% of itself, and typically moves a centre by 0.1 eV, or by 0.3 for an early metal's d and 0.7 for a metal's p."}, "notes": ["Our DFT code projects the states on free atoms' orbitals, made orthogonal by Löwdin's method, and our own script averages over energy, so counts and shares are approximate.", "A shell's centre is the mean energy of the middle 80% of its filled states, over all its element's atoms, and its marks are the means around their 10% and 90% points. Its count includes its share of the bonds, so a formally empty shell has one too.", "Energies are from the Fermi level, and states are counted down to −17 eV. A shell may have gaps between its marks, so its centre is a mean and needn't be a level. Weight in a distant band can pull a mark far out, and the centre too.", "Densities of states are of both spins, and are converged to about 5%, except beside narrow peaks and in dips. Those at the Fermi level are averaged over about 0.1 eV, so beside a steep edge they take in its tail.", "The rest of the states lies in shells that aren't named, such as most elements' outer s, or in no orbital, as between the atoms. Most metals' empty p shells aren't projected on, so their neighbours' counts and shares take in part of that weight.", "These states are calculated without spin–orbit coupling, which would split Hf 5d and In 5p.", "The remaining notes are on the crystal's structure and ground state.", "r²SCAN can give a metal moments that are too large, or that the real one lacks, and can choose the wrong order."], "caution": "The crystal's structure or ground state is in some doubt; see the notes after the results.", "structure": {"cell": {"a": 4.771, "c": 13.3}, "sites": [["Hf", "2a", 0, 0, 0], ["Ti", "2b", 0, 0, 0.5], ["Ti", "8g", 0, 0.5, 0.1208], ["In", "4e", 0, 0, 0.2501]], "relaxed_in": "r²SCAN", "starting_structure": "a calculated one from the Alexandria database"}, "values": {"filled_shells": {"Hf 5d": {"electrons_per_atom": 3.2, "centre_eV": -1.29, "lower_mark_eV": -2.9, "upper_mark_eV": -0.3}, "Ti 3d": {"electrons_per_atom": 2.9, "centre_eV": -1.09, "lower_mark_eV": -2.9, "upper_mark_eV": -0.2}, "In 5s": {"electrons_per_atom": 1.2, "centre_eV": -6.01, "lower_mark_eV": -8.1, "upper_mark_eV": -2.9}, "In 5p": {"electrons_per_atom": 2.6, "centre_eV": -2.55, "lower_mark_eV": -5.9, "upper_mark_eV": -0.6}}, "states_at_the_fermi_level_per_eV_per_atom": 0.73, "mean_states_per_eV_per_atom_in_ranges_from_the_fermi_level": {"−1.5 to 0 eV": 1.22, "−0.3 to 0 eV": 1.02, "0 to 0.3 eV": 0.87, "0 to 1.5 eV": 1.19}, "shares_at_the_fermi_level_percent": {"Ti 3d": 74, "Hf 5d": 12, "In 5p": 7, "the rest": 6}, "states_at_the_fermi_level_per_eV_per_atom_of_its_element": {"Hf 5d": 0.72, "Ti 3d": 0.86, "In 5s": 0.012, "In 5p": 0.21}}, "ground_state": {"method": "r²SCAN", "program": "our DFT code", "energy_above_hull_meV_per_atom": 79, "magnetic_order": "antiferromagnetic", "kind_of_order_is_decided_in_this_method": false}, "notes_on_the_results": {"notes": ["Within 1.5 eV of the Fermi level the density of states, per eV and atom and averaged over about 0.1 eV, is highest (1.84) at −0.55 eV. It stays above half of that from −1.03 to −0.08 eV. Within 1.5 eV of the Fermi level it is lowest (0.70) at +0.05 eV.", "The remaining notes are on the crystal's structure and ground state.", "The magnetic order is undecided, since the lowest states are too close to rank with confidence."]}, "run_times": {"this_property": ["Our DFT code, r²SCAN single point with density of states (32 atoms, 108 k-points, 500-point k-mesh for the density of states, spin-polarised): 6.0 min on 16 vCPUs (Intel Xeon)."]}}